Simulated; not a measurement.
{"formula": "NaUO2(BO3)", "space_group": "Pbcm", "property": "elastic stiffness", "method": {"name": "r²SCAN, from the stresses under small strains with the atoms relaxed, at 0 K", "program": "dft", "known_error": "In our tests of r²SCAN on semiconductors and insulators without moments, the bulk modulus was typically 6% from the measured one (167 crystals), and the shear modulus 4%, mostly too high (57)."}, "notes": ["The values leave out spin–orbit coupling.", "The remaining notes are on the crystal's structure and ground state.", "Where empty 5f levels set the gap, that in r²SCAN can be far narrower than a hybrid functional's, and we haven't tested it against measurement.", "With spin–orbit coupling a gap in r²SCAN is usually too narrow, so it needn't be nearer the real one than the gap without."], "caution": "Some of these results are doubtful; see the notes after them.", "structure": {"cell": {"a": 5.819, "b": 10.651, "c": 6.869}, "sites": [["Na", "4c", 0.1064, 0.25, 0], ["U", "4d", 0.4, 0.5662, 0.25], ["B", "4d", 0.2964, 0.8513, 0.25], ["O", "4d", 0.16, 0.4576, 0.25], ["O", "4d", 0.1773, 0.741, 0.25], ["O", "4d", 0.3525, 0.1724, 0.25], ["O", "8e", 0.3666, 0.5887, 0.5826]], "relaxed_in": "r²SCAN", "starting_structure": "a measured one from the Crystallography Open Database"}, "values": {"bulk_modulus_GPa": null, "shear_modulus_GPa": null, "young_modulus_GPa": null, "poisson_ratio": null, "elastically_stable": null, "elastic_constants_GPa": null, "density_g_per_cm3": 5.49}, "measured": ["Measured: density 5.5 g/cm³ (orthorhombic, X-ray)."], "ground_state": {"method": "r²SCAN", "program": "dft", "energy_above_hull_meV_per_atom": 0, "magnetic_order": "none"}, "notes_on_the_results": {"notes": ["A strain of about 1% moves atoms by up to 0.26 Å, too far for the stresses to be taken as linear in it, so there are no reliable elastic constants. The crystal is very soft along that motion, or unstable. Atoms of the site Na move furthest, one of them roughly along [011], under the strain ε₂ = +1%, ε₅ = −1.5% (x along a and y in the plane of a and b).", "A linear fit to the stresses all the same gives, in GPa, C₁₁ = 64.8, C₁₂ = 36.3, C₁₃ = 28.6, C₂₂ = 77.6, C₂₃ = 19.2, C₃₃ = 228, C₄₄ = 34.2, C₅₅ = −18.9, C₆₆ = 22.8 (atoms relaxed under strains of about 1%, x along a and y in the plane of a and b). By those the crystal would be mechanically unstable, but such a fit can't show that it is. These numbers may be far off, and don't count as results."]}, "run_times": {"this_property": ["r²SCAN relaxation in a fixed cell for the elastic constants, 6 runs (32 atoms, 48 k-points): from 27 s (6 steps) to 35 s (8 steps) on 16 vCPUs (AMD EPYC), summing to 3.0 min."]}}